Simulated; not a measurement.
{"formula": "HgGa2Se4", "space_group": "I-4", "property": "an insulator's quasiparticle gap, as photoemission measures it", "method": {"name": "a repeat of G₀W₀, starting from the crystal as relaxed in r²SCAN+rVV10", "program": "VASP 6.6.1", "settings": {"start": "r²SCAN"}, "as_run": ["G₀W₀ was repeated only on a coarser k-mesh and with the smaller bases, with no estimate of the repeat's own error. The corrections for finer meshes and for the largest basis are our DFT code's in both results, and are unchecked."], "by_quantity": ["band gap, least direct gap: G₀W₀ from r²SCAN"], "the_first_calculation_in_general": "One step of many-body perturbation theory corrects a starting functional's band edges for screened exchange and correlation. Excitons, phonons and spin–orbit coupling, which usually lower absorption edges, are left out. Started from r²SCAN it averaged 0.1 eV above 24 simple solids' measured gaps, and started from HSE06 0.3, scattering by 0.2. From r²SCAN, shallow filled d levels left gaps too narrow, by 1.4 eV in CuCl and 0.5 in ZnO, probably partly because our basis is incomplete. Our DFT code calculates the quasiparticle levels. Our own scripts extrapolate them in plane waves and k-points, interpolate the corrections onto the crystal's denser bands, and for heavy atoms may estimate spin–orbit coupling from its effect in r²SCAN."}, "notes": ["VASP repeated G₀W₀ from r²SCAN on the ground state's structure, with its own PAW files, on 4 k-points. VASP also repeated the runs that extrapolate the basis, up to a cutoff of 165 eV in the screening, on a coarse mesh. The corrections for finer meshes and higher cutoffs are our DFT code's."], "caution": "Some of these results are doubtful; see the notes after them.", "values": {"band_gap_by_G₀W₀_from_r²SCAN_in_eV": 2.18, "least_direct_gap_by_G₀W₀_from_r²SCAN_in_eV": 2.18, "excess_of_the_least_direct_gap_over_the_band_gap_by_G₀W₀_from_r²SCAN_in_eV": 0}, "structure": {"cell": {"a": 5.756, "c": 10.782}, "sites": [["Hg", "2a", 0, 0, 0], ["Ga", "2b", 0, 0, 0.5], ["Ga", "2c", 0, 0.5, 0.25], ["Se", "8g", 0.2227, 0.24, 0.64]], "relaxed_in": "r²SCAN+rVV10", "starting_structure": "a calculated one from the Materials Project"}, "notes_on_the_results": {"notes": ["Band gap by G₀W₀: 2.18 eV with VASP's runs in place of those of our DFT code, against 2.13 from our DFT code alone.", "G₀W₀ was repeated only on a coarser k-mesh and with the smaller bases, with no estimate of the repeat's own error. The corrections for finer meshes and for the largest basis are our DFT code's in both results, and are unchecked."]}, "run_times": {"this_calculation": ["VASP, G₀W₀@r²SCAN quasiparticle energies with their ground state, 3 runs (7 atoms, 4 k-points): from 4.5 min (512 bands, 105 eV screening cutoff) to 7.5 min (944 bands, 165 eV screening cutoff) on 16 vCPUs, summing to 18 min."]}}